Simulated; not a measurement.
{"formula": "Tl4PbSe3", "space_group": "I4/mcm", "property": "band gap under pressure", "method": {"name": "r²SCAN+rVV10, from cells of slightly less and more volume with the shape and atoms relaxed, at 0 K", "program": "dft", "known_error": "In our tests of r²SCAN on nine mostly stiff crystals without moments, the gap's dE/d ln V was on average 1.0 eV from the measured one and its dE/dP 7 meV per GPa, though a soft crystal's error per GPa can be many times that."}, "notes": ["The remaining notes are on the crystal's structure and ground state.", "A real form can lie above another if it is made at high pressure or temperature. DFT can also misrank two forms, as r²SCAN puts rutile above anatase, and hcp Co above bcc.", "Without spin–orbit coupling, the gap in r²SCAN+rVV10 of a compound of Pb, Bi or Po can be far wider than the real one, as it is in PbTe and Bi₂Te₃."], "caution": "Some of these results are doubtful; see the notes after them.", "structure": {"cell": {"a": 8.469, "c": 12.605}, "sites": [["Tl", "16l", 0.1483, 0.6483, 0.1572], ["Pb", "4c", 0, 0, 0], ["Se", "4a", 0, 0, 0.25], ["Se", "8h", 0.3349, 0.8349, 0]], "relaxed_in": "r²SCAN+rVV10", "starting_structure": "a calculated one from the Materials Project"}, "values": {"gap_slope_with_pressure_meV_per_GPa": null, "gap_slope_with_log_volume_eV": null, "least_direct_gap_slope_with_log_volume_eV": null, "hydrostatic_bulk_modulus_GPa": 38.6}, "ground_state": {"method": "r²SCAN+rVV10", "program": "dft", "energy_above_hull_meV_per_atom": 8, "band_gap_eV": 0.06, "band_gap_with_spin_orbit_eV": 0.0, "magnetic_order": "none"}, "notes_on_the_results": {"notes": ["With 1% less and more volume (steps of 0.01 in ln V), and the shape and atoms relaxed, the pressure changes by +0.40 and −0.38 GPa, which is a bulk modulus of 38.6 GPa. Each 1% of volume changes a by 0.30% and c by 0.41%.", "The r²SCAN+rVV10 gap falls under 0.05 eV, which counts as none, when squeezed, so no slope is given. From the squeezed cell to the stretched one, the conduction bands begin 0.027, 0.062 and 0.096 eV above the top of the valence bands.", "Spin–orbit coupling closes the gap in r²SCAN+rVV10, so these values, which leave it out, may be far off.", "The remaining notes are on the crystal's structure and ground state.", "The crystal lies 8 meV per atom above another structure of this formula, one from the Materials Project in space group P4/ncc."]}, "run_times": {"this_property": ["r²SCAN+rVV10 relaxation in a fixed cell, 5 runs (16 atoms, 200 k-points): from 11 s (1 step) to 23 s (3 steps) on 16 vCPUs (AMD EPYC), summing to 81 s.", "r²SCAN+rVV10 single point with band energies, 3 runs (16 atoms, 5×5×5 k-mesh, bands at 59 k-points): 15 to 20 s each on 16 vCPUs, summing to 50 s.", "Together these used 35 vCPU-minutes."]}}